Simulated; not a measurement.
{"formula": "C10H28Cl4P4Si", "space_group": "P-1", "property": "spin–orbit splittings at the band edges", "method": {"name": "r²SCAN with spin–orbit coupling", "program": "dft", "known_error": "In our tests on 11 semiconductors with no atom heavier than tellurium, r²SCAN's split-off energies were typically 5% under the measured ones (in Carrier and Wei, arXiv:cond-mat/0403409), while its gaps are usually too narrow, and its spin splittings have had only one test against measurement (Sakano et al., arXiv:1205.3005)."}, "notes": ["The bands, and so the gap, were made self-consistent with spin–orbit coupling, with no atom moved.", "The crystal has an inversion, which with time reversal keeps every level twofold, so no band's spins are split.", "Coordinates of k are in the reciprocal axes of the conventional cell.", "The remaining notes are on the crystal's structure and ground state.", "In a crystal of molecules, the gap in r²SCAN+rVV10 was typically 35 to 45% narrower than by G₀W₀ in our tests."], "values": {"r²SCAN_gap_without_the_coupling_eV": 3.8, "r²SCAN_gap_with_the_coupling_eV": 3.79, "valence_top_at": "Γ", "conduction_bottom_at": "near k = (0.2, 0.44, 0.24)", "valence_spin_splitting_meV": 0, "valence_spin_splitting_coefficient_α_eV_Å": 0, "conduction_spin_splitting_meV": 0, "conduction_spin_splitting_coefficient_α_eV_Å": 0}, "structure": {"cell": {"a": 6.585, "b": 8.539, "c": 8.982, "alpha": 90.1, "beta": 89.89, "gamma": 87.19}, "sites": [["Si", "1a", 0, 0, 0], ["C", "2i", 0.0193, 0.3613, 0.8247], ["C", "2i", 0.1864, 0.6594, 0.5517], ["C", "2i", 0.2753, 0.8427, 0.3008], ["C", "2i", 0.3536, 0.6851, 0.0209], ["C", "2i", 0.4287, 0.2202, 0.4785], ["P", "2i", 0.1568, 0.7875, 0.1282], ["P", "2i", 0.3873, 0.6747, 0.4109], ["H", "2i", 0.0463, 0.6229, 0.5005], ["H", "2i", 0.0989, 0.3953, 0.9248], ["H", "2i", 0.066, 0.537, 0.2215], ["H", "2i", 0.1307, 0.315, 0.7442], ["H", "2i", 0.1554, 0.7704, 0.6101], ["H", "2i", 0.1658, 0.9152, 0.366], ["H", "2i", 0.2368, 0.5705, 0.6325], ["H", "2i", 0.293, 0.6547, 0.9122], ["H", "2i", 0.3112, 0.175, 0.5504], ["H", "2i", 0.3571, 0.3022, 0.3991], ["H", "2i", 0.3977, 0.9175, 0.2682], ["H", "2i", 0.4032, 0.5794, 0.0816], ["H", "2i", 0.4813, 0.7599, 0.0047], ["H", "2i", 0.4975, 0.8768, 0.5837], ["Cl", "2i", 0.1489, 0.1753, 0.1426], ["Cl", "2i", 0.2549, 0.0058, 0.8356]], "relaxed_in": "r²SCAN+rVV10", "starting_structure": "a measured one from the Crystallography Open Database"}, "ground_state": {"method": "r²SCAN+rVV10", "program": "dft", "energy_above_hull_meV_per_atom": 34, "magnetic_order": "none"}, "notes_on_the_results": {"notes": ["Without the coupling, neither edge is a threefold level that lies clear of the other bands, so no split-off energy is given."]}, "run_times": {"this_property": ["r²SCAN single point, 2 runs (47 atoms): 9 s (24 k-points) and 23 s (90 k-points) on 16 vCPUs (Intel Xeon).", "r²SCAN single point with band energies, 3 runs (47 atoms, 24 k-points): from 6 s (bands at 30 k-points) to 12 s (bands at 85 k-points) on 16 vCPUs (AMD EPYC), summing to 26 s.", "r²SCAN+SOC single point with band energies (47 atoms, 24 k-points, with a search for the band edges over many further k-points): 38 s on 16 vCPUs (Intel Xeon).", "Together these used 26 vCPU-minutes."]}}